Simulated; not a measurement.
{"formula": "Ba2Au3ZnSb4", "space_group": "P-4m2", "property": "relaxed structure and formation energy", "method": {"name": "r²SCAN+rVV10", "program": "dft"}, "notes": ["A learned potential took the relaxation's first steps, and DFT finished it. No distortion of lower symmetry was looked for, except any that an order of spins or orbitals brings, so the crystal may be unstable against one.", "The values with spin–orbit coupling rest on a further run, with no atom moved. All the others leave it out.", "The hull is built from a list of measured and predicted phases of these elements, in the same method. Most of those were relaxed by a learned potential and then loosely by DFT, which in a few left the potential's cell as it was.", "In our tests the cohesive energies of 22 transition metals missed by 0.4 eV per atom on average, and a compound carries its elements' errors in proportion.", "The states at the Fermi level are averaged over about 0.1 eV.", "A label such as Au1 counts that element's sites, in the structure's order.", "The formation energy is relative to bcc Ba, fcc Au, hcp Zn and rhombohedral Sb.", "Our list of phases has no other structure of this formula, so none was compared."], "values": {"formation_energy_eV_per_atom": -0.653, "energy_above_hull_meV_per_atom": 30, "cohesive_energy_eV_per_atom": 3.53, "band_gap_eV": 0.0, "states_at_fermi_level_per_eV_per_atom": 0.21, "unenhanced_sommerfeld_coefficient_mJ_per_K2_per_mol_of_atoms": 0.49, "density_g_per_cm3": 8.95, "volume_Å3_per_atom": 26.3, "magnetic_order": "none", "formation_energy_with_spin_orbit_eV_per_atom": -0.655, "band_gap_with_spin_orbit_eV": 0.0, "states_at_fermi_level_with_spin_orbit_per_eV_per_atom": 0.22, "dimensions_of_bonding": 3, "is_polar": false, "nearest_neighbours_Å": {"Au–Sb": 2.7, "Zn–Sb": 2.8, "Ba–Au": 3.61}, "neighbours": {"Ba": "6 Au (2 at 3.61 and 4 at 3.74 Å), 2 Zn at 3.61 Å and 8 Sb (4 at 3.69 and 4 at 3.75 Å) [1 more Sb at 4.03 Å]", "Au1": "4 Sb at 2.80 Å, 4 Zn at 3.46 Å and 4 Ba at 3.61 Å", "Au2": "5 Sb (1 at 2.70 and 4 at 2.83 Å) and 4 Ba at 3.74 Å", "Zn": "4 Sb at 2.80 Å, 4 Au at 3.46 Å and 4 Ba at 3.61 Å", "Sb1 and Sb2": "4 Au at 2.83 Å, 4 Sb at 3.46 Å and 4 Ba at 3.75 Å [distorted cuboctahedron]", "Sb3": "3 Au (1 at 2.70 and 2 at 2.80 Å), 2 Zn at 2.80 Å and 4 Ba at 3.69 Å [1 more Ba at 4.03 Å]"}, "lowest_mixture_of_other_formulas": [{"formula": "BaAuSb", "space_group": "P6_3/mmc", "share_of_atoms": 0.6, "formation_energy_eV_per_atom": -1.061, "structure_is_from": "the Materials Project"}, {"formula": "AuZn", "space_group": "P2_13", "share_of_atoms": 0.2, "formation_energy_eV_per_atom": -0.229, "structure_is_by_analogy": true}, {"formula": "Sb", "share_of_atoms": 0.2}], "energy_above_that_mixture_meV_per_atom": 30}, "structure": {"cell": {"a": 4.89, "c": 10.997}, "sites": [["Ba", "2g", 0, 0.5, 0.2416], ["Au", "1a", 0, 0, 0], ["Au", "2g", 0, 0.5, 0.6292], ["Zn", "1b", 0.5, 0.5, 0], ["Sb", "1c", 0.5, 0.5, 0.5], ["Sb", "1d", 0, 0, 0.5], ["Sb", "2g", 0, 0.5, 0.8751]], "relaxed_in": "r²SCAN+rVV10", "before_relaxation": {"source": "a calculated one from the Alexandria database", "space_group": "P-4m2", "cell": {"a": 4.945, "c": 11.246}, "sites": [["Ba", "2g", 0, 0.5, 0.2443], ["Au", "1a", 0, 0, 0], ["Au", "2g", 0, 0.5, 0.6306], ["Zn", "1b", 0.5, 0.5, 0], ["Sb", "1c", 0.5, 0.5, 0.5], ["Sb", "1d", 0, 0, 0.5], ["Sb", "2g", 0, 0.5, 0.8742]]}}, "notes_on_the_results": {"notes": ["The AuZn in the mixture lies 6 meV per atom below a measured form, which is in space group Pm-3m (COD 1510322).", "No lower state came from starting with parallel spins."], "on_the_method": {"known_error": "On compounds with a large volume per atom in our tests, it missed measured formation enthalpies by 0.06 eV per atom and volumes by 1.7% on average. Its competing phases and elements may have used any of our builds. Put on one zero, their energies agreed within 0.13 meV per atom in nine of ten, but about one magnetic run in fifty ended in another state."}}, "run_times": {"relaxation_and_ground_state": ["The learned potential PET-MAD, first guess at the structure, which DFT may not use (10 atoms): 13 s on 4 vCPUs (AMD EPYC).", "r²SCAN+rVV10 single point, 5 runs (10 atoms): from 15 s (128 k-points, light settings) to 32 s (384 k-points) on 4 vCPUs (AMD EPYC), summing to 1.9 min.", "r²SCAN+rVV10 relaxation, 2 runs (10 atoms, 5 steps): 14 s (144 k-points) and 21 s (384 k-points) on 16 vCPUs (AMD EPYC).", "r²SCAN+rVV10 single point with band energies (10 atoms, 192 k-points, bands at 104 k-points): 17 s on 16 vCPUs (AMD EPYC).", "r²SCAN+rVV10 single point with density of states (10 atoms, 72 k-points, 576-point k-mesh for the density of states): 13 s on 16 vCPUs (AMD EPYC).", "r²SCAN+rVV10+SOC single point with density of states (10 atoms, 72 k-points, 576-point k-mesh for the density of states): 38 s on 16 vCPUs (AMD EPYC).", "Together these used 36 vCPU-minutes."]}}